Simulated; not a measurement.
{"formula": "La4Si2O7Se3", "space_group": "I4_1/amd", "property": "point defect", "of": {"defect": "O on Se's site", "site": ["Se", "4a", 0, 0.75, 0.125]}, "method": {"name": "r²SCAN supercell at one k-point, searched from several starting structures in PBEsol, corrected for its size, and set against HSE06's band edges", "program": "VASP 6.6.1, with our DFT code for the band edges and the permittivity, and pydefect 0.10.1 for the correction"}, "notes": ["An electron that might trap itself beside it wasn't sought. Only the nearest neighbours are listed, so longer bonds may be left out.", "The remaining notes are on the crystal's structure and ground state.", "The gap in r²SCAN is typically 20 to 30% too narrow, by our tests."], "caution": "Some of these results are doubtful; see the notes after them.", "values": {"stable_charges": null, "transition_levels": null, "formation_energy_with_fermi_level_at_valence_band_top_eV": null, "formation_energy_with_fermi_level_in_mid_gap_eV": null}, "structure": {"origin_choice": 2, "cell": {"a": 12.307, "c": 14.75}, "sites": [["La", "16g", 0.1719, 0.4219, 0.875], ["La", "16h", 0, 0.0094, 0.3343], ["Si", "16h", 0, 0.1266, 0.0944], ["O", "8e", 0, 0.25, 0.1376], ["O", "16h", 0, 0.0274, 0.1698], ["O", "32i", 0.1155, 0.1098, 0.0421], ["Se", "4a", 0, 0.75, 0.125], ["Se", "4b", 0, 0.25, 0.375], ["Se", "16f", 0.3529, 0, 0]], "relaxed_in": "r²SCAN", "starting_structure": "a calculated one from the Materials Project"}, "ground_state": {"method": "r²SCAN", "program": "our DFT code", "energy_above_hull_meV_per_atom": 0, "magnetic_order": "none"}, "notes_on_the_results": {"notes": ["Charges from +2 to −2 were calculated, in a supercell of 64 atoms whose images lie 11.4 Å apart. There, at one mean-value k-point, away from Γ, VASP relaxed 19 defect structures with PBEsol, and then, with r²SCAN, the best at each charge that the defect held. A relaxation stops, often at its first step in the second functional, once it is predicted to gain under 4 meV more in the first or 8 meV in the second, and that gain is counted. One that runs out of steps may have up to 50 meV left. The size correction (after Kumagai and Oba) uses a static permittivity of 17.6 to 18.1 by axis. Of three sites it is on the one that is lowest at a charge of 0, by 0.02 and 0.13 eV in PBEsol. Its other charges were started only there, and on another site its levels may differ.", "The band edges are HSE06's, by our DFT code, 3.3 eV apart. Aligned by the mean electrostatic potential, HSE06's valence-band top lies 0.29 eV below r²SCAN's, and its conduction-band bottom 0.32 eV above r²SCAN's, whose gap is 2.73 eV with the supercell's settings. Unless it is said below, a deep level stays put while those edges move, so its depth changes by that edge's shift.", "The defect's levels aren't settled, since at a charge of +2 the whole cell rearranged. Started from the same rearrangement, the perfect supercell gains nothing that matters in PBEsol, so the rearrangement is the defect's own, and reaches too far for this cell.", "The study goes on without counting those runs of the defect, so none of the numbers below is settled. That leaves no calculated state at a charge of +2, though one there may be stable. It may lie far lower, so any formation energy below may be far too high, and any charge beyond those that were calculated is a guess. As the Fermi level rises through the gap, the defect's charge goes from +1 to 0. (+1/0) lies 0.22 eV above the valence-band top and 3.11 eV below the conduction-band bottom: its hole traps itself on a single O (one with 2 La neighbours). That comes from the closed shell's own orbital, counted from the band edge, which avoids the self-interaction that spreads such a carrier. This level moves with that edge, so HSE06's shift is no part of its depth. This study doesn't try the perfect crystal, which may trap a hole as deeply by itself.", "At a charge of 0, it has 2 La at 2.25 Å, 7 O at 2.89 to 3.52 Å and 3 Si at 3.35 to 3.68 Å, where Se had 4 La at 2.99 Å, 12 O at 3.33 to 3.48 Å and 4 Si at 3.57 Å (of which 2 La are now 3.57 Å away, 1 Si is now 3.88 Å away and 5 O are now 3.58 to 4.11 Å away), and lies 0.8 Å off the site. At a charge of +1 the defect has the trapped hole. 89% of its orbital is on one O. The O's 2 bonds to La, of 2.25 Å, lengthen by 0.38 Å. The angle between those two bonds closes from 113° to 102°.", "Formation energy, not settled: 1.59 eV with the Fermi level in mid-gap (1.37 eV at the valence-band top and 1.59 eV at the conduction-band bottom), under the conditions of growth that favour the defect most, with chemical potentials, counted from the elements at 0 K, of −3.04 eV for O and −0.18 eV for Se, in equilibrium with solid La₂SiO₄Se from the Materials Project. Under the conditions that favour it least, it costs 0.13 eV more.", "At a charge of +1 the defect can capture an electron from the conduction-band bottom, which frees 3.11 eV. Its luminescence isn't settled, since its levels aren't, so these numbers are only for information. The atoms then move, by 3.9 amu^½ Å in mass-weighted distance, and give 1.22 eV to phonons, so the emission peaks at 1.89 eV. Of that relaxation, 0.28 eV is the correction for the cell's size, mostly for the ions' polarisation beyond it. The motion and its forces are only those within the cell. By the forces that set off that motion, the phonons' mean energy is 34 meV, and so the Huang–Rhys factor is 35. That makes the band 0.48 eV wide at half its height in the cold, and 0.63 eV at 300 K. The two states' parabolas cross 0.73 eV up, which is the classical barrier to capture without light. Any error in HSE06's gap passes into these energies.", "At a charge of +2 at least one starting structure didn't settle, or rearranged the whole cell, and is left out. Much of the conduction-band bottom lies on La, whose 4f levels r²SCAN misplaces, so the defect's levels are less sure than usual.", "These further numbers aren't settled. A state at a charge of +2 isn't counted, since the whole cell rearranged. If it is counted, then by r²SCAN's own states, at +2 and 0, without the trapped one, (+2/0) lies 0.10 eV above the valence-band top."], "on_the_method": {"known_error": "This sort of defect wasn't checked systematically, but donors' levels deeper than 0.1 eV were 0.4 eV from measured ones on average, and anion vacancies' 0.6 eV; formation energies were 0.5 eV off for Schottky and Frenkel pairs, nearly all in halides, and a like calculation of neutral oxygen vacancies was 0.8 eV off."}}, "run_times": {"this_property": ["Our DFT code, r²SCAN single point (64 atoms, 2×2×2 k-mesh): 23 s on 4 vCPUs (AMD EPYC).", "Our DFT code, HSE06 single point with band energies (64 atoms, 2×2×2 k-mesh, bands at 1 k-point): 14 min on 32 vCPUs (AMD EPYC).", "Our DFT code, r²SCAN single point with band energies (64 atoms, 16 k-points, bands at 4 k-points): 23 s on 16 vCPUs (AMD EPYC).", "Our DFT code, r²SCAN DFPT Γ-point phonons, permittivity and Born charges with their ground state (64 atoms, 16 k-points, further k-points of its own for the field's response): 5.2 min on 16 vCPUs (AMD EPYC).", "pydefect, finite-size charge corrections, 19 runs: 2 to 4 s each on 4 vCPUs (AMD EPYC), summing to 47 s.", "Its runs, timed or not, include those on the perfect crystal, and any on an element, but not those behind its hull of competing phases."]}}